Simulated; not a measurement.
{"formula": "ZrCu4Al8", "space_group": "I4/mmm", "property": "plasma frequency and Fermi velocity", "method": {"name": "r²SCAN", "program": "The DFT code and BoltzTraP2 26.3.1", "known_error": "In our tests on 28 metals, its plasma frequencies missed the measured ones by 13% in the median and were mostly too high, most of all in the magnets Fe and FeSn, at 1.7 and 2.6 times the measured."}, "notes": ["BoltzTraP2 interpolated the bands from 714 irreducible k-points. The sums over the Fermi surface are at 300 K, without spin–orbit coupling. The plasma frequency is Drude's, unscreened. All electrons are taken to have one mean free path λ, which isn't calculated. Correlations that make electrons heavier are left out."], "structure": {"cell": {"a": 8.632, "c": 5.047}, "sites": [["Zr", "2a", 0, 0, 0], ["Cu", "8f", 0.25, 0.25, 0.25], ["Al", "8i", 0.3452, 0, 0], ["Al", "8j", 0.2845, 0.5, 0]], "relaxed_in": "r²SCAN", "starting_structure": "a calculated one from the Open Quantum Materials Database"}, "values": {"plasma_frequency_eV": 3.9, "rms_fermi_velocity_1e5_m_per_s": 5.43, "resistivity_times_mean_free_path_1e-16_ohm_m2": 19.3, "lowest_plasma_frequency_eV": 3.59, "highest_plasma_frequency_eV": 4.04, "resistivity_times_mean_free_path_along_best_axis_1e-16_ohm_m2": 18.7, "resistivity_times_mean_free_path_along_worst_axis_1e-16_ohm_m2": 20.5}, "ground_state": {"method": "r²SCAN", "program": "dft", "energy_above_hull_meV_per_atom": 35, "magnetic_order": "none"}, "notes_on_the_results": {"notes": ["The plasma frequency is 4.04 eV in the ab plane and 3.59 along c, with a root mean square of 3.90. On their own k-mesh, these sums have 0.29 states per eV and atom at the Fermi level.", "The resistivity times λ is 18.7 × 10⁻¹⁶ Ω m² in the ab plane and 20.5 along c, with a harmonic mean of 19.3."]}, "run_times": {"this_property": ["r²SCAN single point with band energies (13 atoms, 256 k-points, bands at 51 k-points): 15 s on 4 vCPUs (AMD EPYC).", "r²SCAN single point with band energies, 6 runs (13 atoms, 256 k-points): from 12 s (bands at 120 k-points) to 20 s (bands at 714 k-points) on 16 vCPUs (AMD EPYC), summing to 88 s.", "BoltzTraP2, band interpolation and Boltzmann transport, 4 runs (13 atoms): from 7 s (8 bands, 120 irreducible k-points) to 11 s (9 bands, 714 irreducible k-points) on 4 vCPUs (AMD EPYC), summing to 35 s.", "Together these used 27 vCPU-minutes."]}}